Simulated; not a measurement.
{"formula": "La2Sc2Ge2C", "space_group": "I4/mmm", "property": "plasma frequency and Fermi velocity", "method": {"name": "r²SCAN", "program": "The DFT code and BoltzTraP2 26.3.1", "known_error": "In our tests on 28 metals, its plasma frequencies missed the measured ones by 13% in the median and were mostly too high, most of all in the magnets Fe and FeSn, at 1.7 and 2.6 times the measured."}, "notes": ["BoltzTraP2 interpolated the bands from 5808 irreducible k-points. The sums over the Fermi surface are at 300 K, without spin–orbit coupling. The plasma frequency is Drude's, unscreened. All electrons are taken to have one mean free path λ, which isn't calculated. Correlations that make electrons heavier are left out."], "caution": "Some of these results are doubtful; see the notes after them.", "values": {"plasma_frequency_eV": 1.2, "rms_fermi_velocity_1e5_m_per_s": 4.1, "resistivity_times_mean_free_path_1e-16_ohm_m2": 150, "lowest_plasma_frequency_eV": 1.1, "highest_plasma_frequency_eV": 1.25, "resistivity_times_mean_free_path_along_best_axis_1e-16_ohm_m2": 143, "resistivity_times_mean_free_path_along_worst_axis_1e-16_ohm_m2": 166}, "structure": {"cell": {"a": 4.491, "c": 16.03}, "sites": [["La", "4e", 0, 0, 0.1639], ["Sc", "4c", 0, 0.5, 0], ["Ge", "4e", 0, 0, 0.3753], ["C", "2a", 0, 0, 0]], "relaxed_in": "r²SCAN", "starting_structure": "a calculated one from the Alexandria database"}, "ground_state": {"method": "r²SCAN", "program": "dft", "energy_above_hull_meV_per_atom": 0, "magnetic_order": "none"}, "notes_on_the_results": {"notes": ["The plasma frequency is 1.25 eV in the ab plane and 1.10 along c, with a root mean square of 1.20. On their own k-mesh, these sums have 0.076 states per eV and atom at the Fermi level.", "The resistivity times λ is 143 × 10⁻¹⁶ Ω m² in the ab plane and 166 along c, with a harmonic mean of 150.", "In this method it has few carriers, whose number rests on a slight overlap of the bands, so these figures are only rough."]}, "run_times": {"this_property": ["r²SCAN single point with band energies, 2 runs (7 atoms, 288 k-points): 15 s (bands at 60 k-points) and 19 s (bands at 157 k-points) on 4 vCPUs (AMD EPYC).", "r²SCAN single point with band energies, 10 runs (7 atoms, 288 k-points): from 11 s (bands at 302 k-points) to 41 s (bands at 2,904 k-points) on 16 vCPUs (AMD EPYC), summing to 3.3 min.", "BoltzTraP2, band interpolation and Boltzmann transport, 5 runs (7 atoms, 5 bands): from 3 s (60 irreducible k-points) to 24 s (2,044 irreducible k-points) on 4 vCPUs (Intel Xeon), summing to 38 s.", "BoltzTraP2, band interpolation and Boltzmann transport (7 atoms, 5 bands, 5,808 irreducible k-points): 2.5 min on 32 vCPUs (Intel Xeon).", "Together these used 2.3 vCPU-hours."]}}